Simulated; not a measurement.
{"material": "Ba₀.₅Sr₀.₅Hf₀.₇₅Ti₀.₂₅O₃/Ba₀.₅Pb₀.₅SnO₃ on Ba₀.₅Pb₀.₅SnO₃(001)", "family": "junctions of perovskite oxides", "design": {"substrate": "Ba0.5Pb0.5SnO3", "face": "001", "first": "Ba0.5Sr0.5Hf0.75Ti0.25O3", "second": "Ba0.5Pb0.5SnO3"}, "junction": "Ba₀.₅Sr₀.₅Hf₀.₇₅Ti₀.₂₅O₃/Ba₀.₅Pb₀.₅SnO₃ on Ba₀.₅Pb₀.₅SnO₃(001)", "structure": "perovskite", "substrate": "Ba₀.₅Pb₀.₅SnO₃", "face": "(001)", "method": {"program": "dft", "version": "0.2.0 for most permittivities and relaxations of superlattices", "settings": "PAW at 520 eV. Each layer is relaxed in r²SCAN as a strained bulk crystal. Its band edges are those of a dielectric-dependent hybrid, which is PBE0 with its share of exact exchange set once to the inverse of the layer's electronic permittivity in r²SCAN. r²SCAN adds the shifts from a finer k-mesh and from spin–orbit coupling. The potentials at the atoms of an r²SCAN superlattice line up the two layers, whose middles are held while the interfaces relax, and the barriers are the mean of its two interfaces'."}, "check_against_measurements": {"summary": "The barrier for holes was compared with five measured junctions (Schafranek et al., 2011; Treske et al., 2015; Baniecki et al., 2017; Kim et al., 2019; Hoffmann et al., 2026), which are too few for a verdict. Two of the five are photoemission values that their authors think 0.3 and 0.4 eV too small, and two more junctions were left out since laboratories disagree. Its mean error was 0.58 eV in a value, more than the measured values' mean size of 0.34 eV, and 0.43 eV in a change between two junctions, which beats predicting no change (0.73 eV) only through one of the five. Two barriers calculated as 1.1 eV were measured as 0.16 and 0.30 eV, and one calculated as −0.54 eV as 0.15 eV. HSE06, which hadn't been chosen beforehand, did better on the same five, with 0.37 eV in a value and 0.16 eV in a change. The barrier for electrons did worse than predicting no change, with a mean error of 1.2 eV on six junctions, whose values were derived from valence offsets and gaps, or from tunnelling fits that their authors call underestimates (Kim et al., 2017 and 2019; Cho et al., 2021). Alloys and the gaps are unchecked.", "properties": {"barrier for holes": {"bar": "missed, with too few cases, an error in a change of 0.43 eV, against a bar of 0.35 and 0.73 for predicting no change, and an error in a value of 0.58 eV, against a bar of 0.17", "least_change_taken_as_resolved": "0.75 eV"}}, "failed": {"barrier for electrons": "an error in a change of 0.83 eV, against a bar of 0.13 and 0.27 for predicting no change"}}, "warnings": "An alloy is one small ordered cell, the interfaces are undoped, and the atoms don't vibrate. Whether a layer could be grown, or would relax its strain, separate or take another structure, is untested. Each bulk layer keeps a centre of inversion, so a ferroelectric is calculated unpolarised. The superlattice's free planes can polarise. In five junctions with a titanate, barring their moves in the plane changed the r²SCAN line-up by up to 0.05 eV. Relaxed in the DFT code's r²SCAN, eleven alloys' lattice constants lay from 0.1% below to 0.8% above the interpolated ones, so an alloy's strains can be out by that much. Two B cations in equal amounts are in rock-salt order, whose gap may be far from a random alloy's. The layers share an AO plane at one interface and a BO₂ plane at the other, and the barriers are the mean of the two. Those planes leave no charge even where the cations' valences differ, so any electron gas is left out.", "definitions": "The barrier for electrons is the second layer's conduction edge less the first's, and that for holes is the first's valence edge less the second's. Of the four methods, the last is the result, and the only one that the check against measurements speaks of. The substrate only sets the lattice in the plane. Strain is positive under tension, against a lattice that in an alloy is interpolated linearly between calculated ones.", "barriers_from_the_first_layer_into_the_second_eV": {"r²SCAN": {"electrons": -1.037, "holes": 0.013}, "HSE06": {"electrons": -1.342, "holes": -0.072}, "dielectric-dependent hybrid": {"electrons": -1.407, "holes": -0.144}, "that hybrid with spin–orbit coupling": {"electrons": -1.415, "holes": -0.137}}, "calculated_alignment": "straddling (type I)", "layers": [{"material": "Ba₀.₅Sr₀.₅Hf₀.₇₅Ti₀.₂₅O₃", "is_an_ordered_model_of_an_alloy": true, "strains_along_the_cell_vectors_in_the_plane_percent": [0.38, 0.38], "principal_strains_in_the_plane_percent": [0.38, 0.38], "strain_along_the_growth_percent": 0.14, "mean_bonds_A": {"Hf–O": 2.081, "Ti–O": 1.996}, "mean_B_O_B_angles_degrees": {"in the plane": 169.0, "across the plane": 170.4}, "electronic_permittivity_r2scan": 4.55, "share_of_exact_exchange": 0.22, "orbitals_of_the_edges_r2scan": {"valence": {"O 2p": 0.996}, "conduction": {"O 2p": 0.021, "Hf 5d": 0.218, "Ti 3d": 0.758}}, "gap_eV": {"r²SCAN": 2.989, "HSE06": 4.11, "dielectric-dependent hybrid": 4.579, "that hybrid with spin–orbit coupling": 4.578}, "structure_before_relaxing_A": {"symbols": ["O", "O", "O", "O", "O", "O", "O", "O", "O", "O", "O", "O", "Hf", "Hf", "Hf", "Ti", "Ba", "Sr", "Ba", "Sr"], "cell": [[5.801, 0.0, 0.0], [0.0, 5.801, 0.0], [0.0, 0.0, 8.154388]], "positions": [[1.305225, 1.595275, -0.203853], [4.205725, 1.305225, 0.203853], [1.595275, 4.495775, -0.203853], [4.495775, 4.205725, 0.203853], [0.290059, 0.0, 2.038597], [2.610441, 2.9005, 2.038597], [1.305225, 1.595275, 4.281047], [4.205725, 1.305225, 3.873341], [1.595275, 4.495775, 4.281047], [4.495775, 4.205725, 3.873341], [-0.290059, 0.0, 6.115791], [3.190559, 2.9005, 6.115791], [0.0, 0.0, 0.0], [2.9005, 2.9005, 0.0], [0.0, 0.0, 4.077194], [2.9005, 2.9005, 4.077194], [2.9005, 0.0, 2.038597], [0.0, 2.9005, 2.038597], [2.9005, 0.0, 6.115791], [0.0, 2.9005, 6.115791]]}, "structure_after_relaxing_A": {"symbols": ["O", "O", "O", "O", "O", "O", "O", "O", "O", "O", "O", "O", "Hf", "Hf", "Hf", "Ti", "Ba", "Sr", "Ba", "Sr"], "cell": [[5.801, 0.0, 0.0], [0.0, 5.801, 0.0], [0.006128, -0.006364, 8.184524]], "positions": [[1.254236, 1.649956, 8.012433], [4.175288, 1.278793, -0.029314], [1.631841, 4.515843, 8.213837], [4.552892, 4.144679, 0.172091], [0.081041, 0.172292, 2.055384], [2.79114, 2.793263, 2.114264], [1.484907, 1.487627, 4.235704], [4.358016, 1.524145, 4.118582], [1.449113, 4.270491, 4.065942], [4.322222, 4.307008, 3.94882], [5.726088, -0.178656, 6.12914], [3.015988, 3.001373, 6.07026], [0.0, -0.0, -0.0], [2.9005, 2.9005, -0.0], [0.003064, -0.003182, 4.092262], [2.903564, 2.897318, 4.092262], [2.916524, -0.013057, 2.09426], [0.031058, 2.870454, 2.113917], [2.890604, 0.006693, 6.090263], [-0.02493, 2.924182, 6.070607]]}}, {"material": "Ba₀.₅Pb₀.₅SnO₃", "is_an_ordered_model_of_an_alloy": true, "strains_along_the_cell_vectors_in_the_plane_percent": [0.0, 0.0], "principal_strains_in_the_plane_percent": [0.0, 0.0], "strain_along_the_growth_percent": 0.37, "mean_bonds_A": {"Sn–O": 2.064}, "mean_B_O_B_angles_degrees": {"in the plane": 169.9, "across the plane": 165.9}, "electronic_permittivity_r2scan": 4.87, "share_of_exact_exchange": 0.205, "orbitals_of_the_edges_r2scan": {"valence": {"O 2p": 0.836, "Pb 6s": 0.15, "Pb 6p": 0.006}, "conduction": {"O 2s": 0.172, "O 2p": 0.174, "Sn 5s": 0.612, "Ba 6s": 0.011, "Pb 6s": 0.027}}, "gap_eV": {"r²SCAN": 1.965, "HSE06": 2.696, "dielectric-dependent hybrid": 3.028, "that hybrid with spin–orbit coupling": 3.025}, "structure_before_relaxing_A": {"symbols": ["O", "O", "O", "O", "O", "O", "O", "O", "O", "O", "O", "O", "Sn", "Sn", "Sn", "Sn", "Ba", "Pb", "Ba", "Pb"], "cell": [[5.801, 0.0, 0.0], [0.0, 5.801, 0.0], [0.0, 0.0, 8.203]], "positions": [[1.305225, 1.595275, -0.205096], [4.205725, 1.305225, 0.205096], [1.595275, 4.495775, -0.205096], [4.495775, 4.205725, 0.205096], [0.29002, 0.0, 2.05075], [2.61048, 2.9005, 2.05075], [1.305225, 1.595275, 4.306596], [4.205725, 1.305225, 3.896404], [1.595275, 4.495775, 4.306596], [4.495775, 4.205725, 3.896404], [-0.29002, 0.0, 6.15225], [3.19052, 2.9005, 6.15225], [0.0, 0.0, 0.0], [2.9005, 2.9005, 0.0], [0.0, 0.0, 4.1015], [2.9005, 2.9005, 4.1015], [2.9005, 0.0, 2.05075], [0.0, 2.9005, 2.05075], [2.9005, 0.0, 6.15225], [0.0, 2.9005, 6.15225]]}, "structure_after_relaxing_A": {"symbols": ["O", "O", "O", "O", "O", "O", "O", "O", "O", "O", "O", "O", "Sn", "Sn", "Sn", "Sn", "Ba", "Pb", "Ba", "Pb"], "cell": [[5.801, 0.0, 0.0], [0.0, 5.801, 0.0], [0.0, 0.0, 8.233284]], "positions": [[1.346088, 1.554399, 8.070616], [4.250444, 1.349955, 0.000765], [1.550556, 4.451045, 8.232518], [4.454912, 4.246601, 0.162667], [0.1122, 0.228698, 2.058321], [2.671036, 2.789172, 2.058321], [1.346088, 1.554399, 4.279309], [4.250444, 1.349955, 4.115876], [1.550556, 4.451045, 4.117407], [4.454912, 4.246601, 3.953974], [5.6888, -0.228698, 6.174963], [3.129964, 3.011828, 6.174963], [-0.0, 0.0, -0.0], [2.9005, 2.9005, -0.0], [-0.0, 0.0, 4.116642], [2.9005, 2.9005, 4.116642], [2.932734, -0.032411, 2.058321], [0.134153, 2.765682, 2.058321], [2.868266, 0.032411, 6.174963], [-0.134153, 3.035318, 6.174963]]}}], "superlattice": {"thicknesses_A": {"Ba₀.₅Pb₀.₅SnO₃": 22.6, "Ba₀.₅Sr₀.₅Hf₀.₇₅Ti₀.₂₅O₃": 26.6}, "atoms_held": [1, 3, 6, 8, 11, 14, 17, 20, 23, 26, 29, 31, 34, 36, 39, 42, 45, 48, 51, 53, 56, 59, 63, 66, 70, 73, 76, 79, 82, 85, 89, 92, 95, 98, 102, 105, 108, 111, 115, 118], "structure_before_relaxing_A": {"symbols": ["O", "O", "O", "O", "O", "O", "O", "O", "O", "O", "O", "O", "O", "O", "O", "O", "O", "O", "O", "O", "O", "O", "O", "O", "O", "O", "O", "O", "O", "O", "O", "O", "O", "Sn", "Sn", "Sn", "Sn", "Sn", "Sn", "Sn", "Sn", "Sn", "Sn", "Sn", "Ba", "Ba", "Ba", "Pb", "Pb", "Pb", "Ba", "Ba", "Pb", "Pb", "Pb", "O", "O", "O", "O", "O", "O", "O", "O", "O", "O", "O", "O", "O", "O", "O", "O", "O", "O", "O", "O", "O", "O", "O", "O", "O", "O", "O", "O", "O", "O", "O", "O", "O", "O", "O", "O", "O", "O", "O", "Hf", "Hf", "Hf", "Hf", "Hf", "Hf", "Hf", "Hf", "Hf", "Hf", "Ti", "Ti", "Ti", "Ba", "Ba", "Ba", "Sr", "Sr", "Sr", "Ba", "Ba", "Ba", "Ba", "Sr", "Sr", "Sr"], "cell": [[5.801, 0.0, 0.0], [0.0, 5.801, 0.0], [0.019916, -0.020683, 49.241234]], "positions": [[1.366004, 1.533716, 49.078566], [1.346088, 1.554399, 8.070616], [1.346088, 1.554399, 16.3039], [4.250444, 1.349955, 8.234049], [4.250444, 1.349955, 16.467333], [1.570472, 4.430362, 49.240468], [1.550556, 4.451045, 8.232518], [1.550556, 4.451045, 16.465802], [4.454912, 4.246601, 8.395951], [4.454912, 4.246601, 16.629235], [0.1122, 0.228698, 2.058321], [0.1122, 0.228698, 10.291605], [0.1122, 0.228698, 18.524889], [2.671036, 2.789172, 2.058321], [2.671036, 2.789172, 10.291605], [2.671036, 2.789172, 18.524889], [1.346088, 1.554399, 4.279309], [1.346088, 1.554399, 12.512593], [1.346088, 1.554399, 20.745877], [4.250444, 1.349955, 4.115876], [4.250444, 1.349955, 12.34916], [4.250444, 1.349955, 20.582444], [1.550556, 4.451045, 4.117407], [1.550556, 4.451045, 12.350691], [1.550556, 4.451045, 20.583975], [4.454912, 4.246601, 3.953974], [4.454912, 4.246601, 12.187258], [4.454912, 4.246601, 20.420542], [5.6888, 5.572302, 6.174963], [5.6888, 5.572302, 14.408247], [3.129964, 3.011828, 6.174963], [3.129964, 3.011828, 14.408247], [3.129964, 3.011828, 22.641531], [-0.0, -0.0, 0.0], [5.801, -0.0, 8.233284], [5.801, -0.0, 16.466568], [2.9005, 2.9005, 8.233284], [2.9005, 2.9005, 16.466568], [5.801, -0.0, 4.116642], [5.801, -0.0, 12.349926], [5.801, -0.0, 20.58321], [2.9005, 2.9005, 4.116642], [2.9005, 2.9005, 12.349926], [2.9005, 2.9005, 20.58321], [2.932734, 5.768589, 2.058321], [2.932734, 5.768589, 10.291605], [2.932734, 5.768589, 18.524889], [0.134153, 2.765682, 2.058321], [0.134153, 2.765682, 10.291605], [0.134153, 2.765682, 18.524889], [2.868266, 0.032411, 6.174963], [2.868266, 0.032411, 14.408247], [5.666847, 3.035318, 6.174963], [5.666847, 3.035318, 14.408247], [5.666847, 3.035318, 22.641531], [1.24964, 1.654729, 24.515571], [1.255768, 1.648365, 32.700095], [1.261896, 1.642001, 40.884619], [4.17682, 1.277202, 24.658348], [4.182948, 1.270838, 32.842872], [4.189076, 1.264474, 41.027396], [4.195204, 1.25811, 49.21192], [1.627245, 4.520616, 24.716975], [1.633373, 4.514252, 32.901499], [1.639501, 4.507888, 41.086023], [4.554424, 4.143088, 24.859753], [4.560552, 4.136724, 33.044277], [4.56668, 4.13036, 41.228801], [4.552892, 4.144679, 0.172091], [0.082573, 0.170701, 26.743046], [0.088701, 0.164337, 34.92757], [0.094829, 0.157973, 43.112094], [2.792672, 2.791672, 26.801926], [2.7988, 2.785308, 34.98645], [2.804928, 2.778944, 43.170974], [1.486439, 1.486036, 28.923366], [1.492567, 1.479672, 37.10789], [1.498695, 1.473308, 45.292414], [4.359548, 1.522554, 28.806244], [4.365676, 1.51619, 36.990768], [4.371804, 1.509826, 45.175292], [1.450645, 4.2689, 28.753604], [1.456773, 4.262536, 36.938128], [1.462901, 4.256172, 45.122652], [4.323754, 4.305417, 28.636482], [4.329882, 4.299053, 36.821006], [4.33601, 4.292689, 45.00553], [5.721492, 5.627117, 22.632278], [5.72762, 5.620753, 30.816802], [5.733748, 5.614389, 39.001326], [5.739876, 5.608025, 47.18585], [3.01752, 2.999782, 30.757922], [3.023648, 2.993418, 38.942446], [3.029776, 2.987054, 47.12697], [5.802532, -0.001591, 24.687662], [5.80866, -0.007955, 32.872186], [5.814788, -0.014319, 41.05671], [2.902032, 2.898909, 24.687662], [2.90816, 2.892545, 32.872186], [2.914288, 2.886181, 41.05671], [2.9005, 2.9005, 0.0], [5.805596, -0.004773, 28.779924], [5.811724, -0.011137, 36.964448], [5.817852, -0.017501, 45.148972], [2.905096, 2.895727, 28.779924], [2.911224, 2.889363, 36.964448], [2.917352, 2.882999, 45.148972], [2.918056, 5.786352, 26.781922], [2.924184, 5.779988, 34.966446], [2.930312, 5.773624, 43.15097], [0.03259, 2.868863, 26.801579], [0.038718, 2.862499, 34.986103], [0.044846, 2.856135, 43.170627], [2.886008, 0.011466, 22.593401], [2.892136, 0.005102, 30.777925], [2.898264, -0.001262, 38.962449], [2.904392, -0.007626, 47.146973], [5.777602, 2.922591, 30.758269], [5.78373, 2.916227, 38.942793], [5.789858, 2.909863, 47.127317]]}, "structure_after_relaxing_A": {"symbols": ["O", "O", "O", "O", "O", "O", "O", "O", "O", "O", "O", "O", "O", "O", "O", "O", "O", "O", "O", "O", "O", "O", "O", "O", "O", "O", "O", "O", "O", "O", "O", "O", "O", "Sn", "Sn", "Sn", "Sn", "Sn", "Sn", "Sn", "Sn", "Sn", "Sn", "Sn", "Ba", "Ba", "Ba", "Pb", "Pb", "Pb", "Ba", "Ba", "Pb", "Pb", "Pb", "O", "O", "O", "O", "O", "O", "O", "O", "O", "O", "O", "O", "O", "O", "O", "O", "O", "O", "O", "O", "O", "O", "O", "O", "O", "O", "O", "O", "O", "O", "O", "O", "O", "O", "O", "O", "O", "O", "O", "Hf", "Hf", "Hf", "Hf", "Hf", "Hf", "Hf", "Hf", "Hf", "Hf", "Ti", "Ti", "Ti", "Ba", "Ba", "Ba", "Sr", "Sr", "Sr", "Ba", "Ba", "Ba", "Ba", "Sr", "Sr", "Sr"], "cell": [[5.801, 0.0, 0.0], [0.0, 5.801, 0.0], [0.019916, -0.020683, 49.241234]], "positions": [[1.440493, 1.450095, 49.053334], [1.346088, 1.554399, 8.070616], [1.348915, 1.552522, 16.291156], [4.250444, 1.349955, 8.234049], [4.253294, 1.354094, 16.46002], [1.464776, 4.334844, 49.216548], [1.550556, 4.451045, 8.232518], [1.546575, 4.448604, 16.465326], [4.454912, 4.246601, 8.395951], [4.450962, 4.251678, 16.626979], [0.102504, 0.248265, 2.060667], [0.1122, 0.228698, 10.291605], [0.114328, 0.235506, 18.514447], [2.712985, 2.78847, 2.061626], [2.671036, 2.789172, 10.291605], [2.66949, 2.780579, 18.517147], [1.291789, 1.609507, 4.264236], [1.346088, 1.554399, 12.512593], [1.336003, 1.563954, 20.747638], [4.209847, 1.308217, 4.117956], [4.250444, 1.349955, 12.34916], [4.251336, 1.35367, 20.579974], [1.593173, 4.498206, 4.092199], [1.550556, 4.451045, 12.350691], [1.549516, 4.451783, 20.562044], [4.506401, 4.201231, 3.951896], [4.454912, 4.246601, 12.187258], [4.457859, 4.241988, 20.393291], [5.694856, 5.571869, 6.172777], [5.6888, 5.572302, 14.408247], [3.125423, 3.014032, 6.169521], [3.129964, 3.011828, 14.408247], [3.108461, 3.016516, 22.626507], [0.002584, -0.00758, -0.011397], [5.801, 0.0, 8.233284], [5.801259, 0.002833, 16.46141], [2.9005, 2.9005, 8.233284], [2.89983, 2.900406, 16.463321], [5.799295, 0.001143, 4.11357], [5.801, 0.0, 12.349926], [5.798555, -0.003179, 20.565486], [2.902878, 2.903091, 4.107131], [2.9005, 2.9005, 12.349926], [2.900614, 2.90389, 20.575769], [2.931773, 5.778527, 2.029449], [2.932734, 5.768589, 10.291605], [2.933564, 5.77012, 18.51447], [0.150528, 2.760783, 2.091537], [0.134153, 2.765682, 10.291605], [0.132657, 2.775808, 18.513517], [2.86268, 0.036971, 6.177259], [2.868266, 0.032411, 14.408247], [5.660539, 3.035861, 6.176562], [5.666847, 3.035318, 14.408247], [5.666936, 3.009862, 22.587719], [1.306688, 1.598801, 24.567947], [1.255768, 1.648365, 32.700095], [1.262875, 1.63986, 40.885373], [4.195547, 1.288277, 24.711477], [4.182948, 1.270838, 32.842872], [4.190155, 1.261396, 41.02747], [4.38236, 1.431494, 49.165855], [1.611683, 4.501749, 24.741385], [1.633373, 4.514252, 32.901499], [1.642073, 4.506448, 41.084277], [4.537829, 4.165264, 24.906037], [4.560552, 4.136724, 33.044277], [4.569546, 4.126605, 41.227248], [4.345599, 4.365949, 0.102621], [0.084516, 0.158828, 26.745894], [0.088701, 0.164337, 34.92757], [0.095157, 0.150386, 43.116537], [2.789633, 2.800407, 26.821211], [2.7988, 2.785308, 34.98645], [2.808957, 2.778237, 43.166572], [1.484494, 1.487391, 28.930577], [1.492567, 1.479672, 37.10789], [1.496321, 1.478243, 45.279556], [4.359261, 1.523671, 28.810009], [4.365676, 1.51619, 36.990768], [4.364362, 1.494266, 45.170756], [1.449581, 4.268789, 28.768517], [1.456773, 4.262536, 36.938128], [1.480473, 4.262636, 45.122865], [4.322621, 4.305565, 28.648106], [4.329882, 4.299053, 36.821006], [4.353638, 4.275082, 45.008663], [5.695745, 5.59011, 22.607804], [5.725695, 5.622071, 30.819148], [5.733748, 5.614389, 39.001326], [5.748963, 5.626927, 47.186474], [3.019353, 2.998909, 30.763118], [3.023648, 2.993418, 38.942446], [3.011246, 2.972889, 47.113633], [5.799109, 0.004555, 24.690708], [5.80866, -0.007955, 32.872186], [5.816561, -0.017075, 41.059296], [2.896919, 2.902099, 24.733317], [2.90816, 2.892545, 32.872186], [2.916078, 2.883871, 41.053942], [2.914644, 2.903457, -0.045989], [5.803966, -0.00392, 28.782946], [5.811724, -0.011137, 36.964448], [5.824125, -0.025023, 45.155781], [2.903338, 2.899554, 28.796284], [2.911224, 2.889363, 36.964448], [2.922762, 2.872225, 45.135529], [2.913082, 5.790578, 26.793491], [2.924184, 5.779988, 34.966446], [2.934618, 5.766511, 43.152962], [0.027142, 2.870283, 26.813338], [0.038718, 2.862499, 34.986103], [0.047751, 2.850688, 43.175138], [2.858978, 0.038357, 22.622952], [2.891396, 0.006667, 30.782266], [2.898264, -0.001262, 38.962449], [2.919325, -0.020519, 47.152997], [5.776358, 2.924285, 30.762897], [5.78373, 2.916227, 38.942793], [5.823351, 2.890817, 47.146002]]}}, "run_times": ["r²SCAN relaxation of a strained layer in the DFT code, 4 runs (20 atoms): 36 to 106 s each on 16 vCPUs (AMD EPYC, Intel Xeon).", "r²SCAN bands and permittivity of a strained layer in the DFT code, 2 runs (20 atoms): 166 to 225 s each on 16 vCPUs (Intel Xeon).", "r²SCAN, HSE06, dielectric-dependent hybrid and spin–orbit levels of a strained layer in the DFT code, 2 runs (20 atoms): 121 to 363 s each on 16 vCPUs (AMD EPYC, Intel Xeon).", "r²SCAN relaxation of the superlattice (120 atoms): 377 s on 16 vCPUs (Intel Xeon)."]}